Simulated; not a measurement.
{"property": "core-level binding energies and their shifts (XPS)", "surface": "bare cubic TaN(100), distorted", "species": "N (nitrogen atom), adsorbed whole. It is bonded to 1 Ta of the surface. Within the slab 1 Ta–N bond opened.", "structure_from": "r²SCAN+rVV10 in our DFT code relaxed it, after a search with a learned potential. It's the lowest structure found in which the adsorbate stays whole, and its reactions, which may lead lower, weren't searched for. In that functional it lies at -5.01 eV from the clean slab and the free adsorbate.", "series": ["Core levels after adsorption of single atoms on bare cubic TaN(100), distorted, changing the element", "Core levels after adsorption of NHx on bare cubic TaN(100), distorted, changing the number of H", "Core levels after adsorption of N on the bare (100) faces of cubic nitrides and carbides, changing the compound"], "slab": "The slab was cut from the bulk crystal, with 3 atomic layers. The lowest is held at the bulk's places. The best arrangements from annealing with the learned potential PET-MAD-S were at most 0.01 eV lower in DFT. Here its cell has 48 Ta and 49 N in all, on 1.54 nm², which makes 0.65 of the added species per nm². Real cubic TaN has vacancies. This perfect, thin slab distorts, which lifts one top N in four and lowers the energy by about 0.17 eV for each top Ta. That pattern is this cell's, not a measured one, and an adsorbate can change it. The clean face is metastable, as a rearranged form of a slab of 64 atoms lies about 0.9 eV lower in r²SCAN+rVV10.", "definition": "A binding energy is the energy that takes one electron out of that atom's core shell, with the other electrons relaxed and the nuclei held, as in the main line of an X-ray photoelectron spectrum (XPS). It counts from the Fermi level. For a shift from a gas, the clean face's work function is added. A shift is this line less the other, so that a positive one is a higher binding energy. Its initial-state part is the change in the depth of the shell's Kohn–Sham level without a hole, and its final-state part is the rest, which is negative where the hole is better screened. Satellites, multiplets and vibrations are left out.", "method": "Plane-wave PAW DFT in VASP 6.6.1, in r²SCAN, RPBE and PBEsol, all on that one structure, with a cutoff of 450 eV, real-space projectors, Gaussian smearing of 0.15 eV, a Γ-centred 3×3 mesh, and the Coulomb kernel cut off across the vacuum. The PAW files are Ta_pv and N_GW. Each energy is the difference of two self-consistent total energies, with and without the hole (ΔSCF). The hole is spherical and has no spin, and the rest of the core is frozen. The runs have no spin. The electron goes to the Fermi level. Our own classical correction, for a charge and its mirror image with the calculated dipole, takes out the repulsion of the hole's periodic images. Charges are Bader's, from critic2, and count the hole's own. They're only a rough guide to a shift, since a hole makes its atom's basin swell, and the border between two atoms of one element moves easily. So a species' gain of Bader electrons overstates what the hole draws from the slab, most of all where its atom is bonded to the surface. A bond here is a distance within about 0.4 Å of the sum of two covalent radii.", "scale": "The calculation gives only differences, so each functional is made to match one measured line of each element, which no shift depends on: N 1s at 405.52 eV in NH3 gas (as given by Jana and Herbert, 2023); Ta 4f7/2 at 21.6 eV from the Fermi level in tantalum (as given by the X-Ray Data Booklet).", "known_errors": "Our lab check was on faces of metals, clean and with atoms or small molecules. r²SCAN missed 19 measured shifts of the substrate's own top atoms by 0.07 eV on average, or 20% of their mean size (RPBE by 0.06 eV and PBEsol by 0.06 eV), and by 0.1 at most, and had the right sign in 15 of the 15 of 0.2 eV or more. It missed 34 binding energies by 0.20 eV on average, or 0.05% (RPBE by 0.26 eV and PBEsol by 0.27 eV), and by 0.7 at most. In a change of those from one species or surface to another it missed by 0.29 eV, or 23% of the changes' mean size. That met our own marks. It had no case like this one, with such a species on this sort of substrate, so these values' errors may be larger. The scale of Ta is set in a metallic crystal, and carries over to other materials less well. On such scales r²SCAN's binding energies of gases were off from measurements by -0.1 to +0.1 eV for Sn, -1.2 to -0.3 eV for Ti, -1.1 to -0.3 eV for Cr, +0.3 to +0.4 eV for Fe and +0.2 to +0.9 eV for Co (at most 0.3%), and no other element was tested. A distance between such a line and another element's has that error too, and shifts between like compounds should be surer. On the molecules by which we chose the PAW files, r²SCAN's shifts differed on average from those of all-electron PySCF, whose whole core relaxes, by 0.04 eV for N (1%; 8 molecules; 0.02 eV in the final-state part alone) and 0.19 eV for Ta (6%; 3 molecules; 0.07 eV in the final-state part alone). In tests on Al, Cu or Ru, a line moved by 0.02 eV on average and 0.07 at most with the holes twice as far apart, at the same coverage (6 holes, in PBEsol); by 0.01 eV on average and 0.02 at most with a finer k-mesh (6 holes, in PBEsol); by 0.04 eV on average and 0.14 at most with a cutoff of 600 eV and exact projectors (6 holes, in r²SCAN). At the top of a tall species the holes' distance moved one by 0.11 eV. No thicker slab of a metal was tested. No shift of a surface species from a free molecule was checked against measurements, and such a one also has the error of the face's vacuum level. The lines are for this coverage, and include the field of the species in the other cells. In three PBEsol tests outside metals, a quarter of the coverage moved a line by 0.14 to 0.37 eV, or 14 to 27% of the species' change to the vacuum level. A line also depends on its structure: bonds 0.02 Å shorter moved one molecule's Hf 4f by 0.22 eV.", "substrate": {"about": "Its own lines are of a hole in a supercell of 128 atoms of the bulk crystal, at the slab's calculated lattice. The scales' crystals have lattices of their own, so even a pure metal's line can differ a little from the one that sets its scale.", "doubt": "Ta's levels in the clean slab's middle lie 0.8 eV higher than the bulk's, from the Fermi level in r²SCAN. So the slab is probably too thin, or too distorted, and its lines and shifts may be off by as much.", "binding_energy_eV": {"Ta 4f7/2": {"r²SCAN": 24.02, "RPBE": 23.92, "PBEsol": 23.89}, "N 1s": {"r²SCAN": 398.42, "RPBE": 398.45, "PBEsol": 398.64}}, "clean_face's_work_function_eV": {"r²SCAN": 3.28, "RPBE": 3.18, "PBEsol": 3.49}, "work_function_with_the_species_in_r²SCAN_eV": 4.07}, "lines": [{"line": "N 1s", "atom": "N1", "which_is": "N, bonded to Ta of the surface", "atoms_like_it_with_itself": 1, "bond_lengths_ang": {"surface Ta": [1.71]}, "height_over_the_clean_face's_outermost_heavy_atom_ang": 1.7, "binding_energy_eV": {"r²SCAN": 394.87, "RPBE": 394.87, "PBEsol": 395.02}, "shifts": [{"from": "the substrate's own line", "eV": {"r²SCAN": -3.55, "RPBE": -3.58, "PBEsol": -3.62}, "initial-state_part_in_r²SCAN_eV": -3.82, "final-state_part_in_r²SCAN_eV": 0.27}, {"from": "free NH3's N bonded to 3 H", "eV": {"r²SCAN": -7.37, "RPBE": -7.47, "PBEsol": -7.01}, "initial-state_part_in_r²SCAN_eV": -2.25, "final-state_part_in_r²SCAN_eV": -5.12}], "in_r²SCAN": {"bader_charge_without_and_with_the_hole_e": [-1.09, -0.98], "species'_gain_of_bader_electrons_with_the_hole": 0.89, "correction_for_the_hole's_images_already_included_eV": -0.01}}, {"line": "Ta 4f7/2", "atom": "Ta2", "which_is": "surface Ta bonded to 5 N, and to N of the species", "atoms_like_it_with_itself": 1, "bond_lengths_ang": {"N": [2.27, 2.28, 2.28, 2.29, 2.8], "species N": [1.71]}, "height_over_the_clean_face's_outermost_heavy_atom_ang": 0.0, "binding_energy_eV": {"r²SCAN": 23.13, "RPBE": 22.9, "PBEsol": 22.82}, "shifts": [{"from": "the substrate's own line", "eV": {"r²SCAN": -0.89, "RPBE": -1.02, "PBEsol": -1.07}, "initial-state_part_in_r²SCAN_eV": -1.74, "final-state_part_in_r²SCAN_eV": 0.85}], "in_r²SCAN": {"bader_charge_without_and_with_the_hole_e": [2.13, 1.81], "correction_for_the_hole's_images_already_included_eV": 0.0}}], "agreement_of_the_functionals": {"shifts_whose_sign_they_agree_on": 3, "shifts_whose_sign_they_disagree_on": 0, "their_mean_span": "0.23 eV, or 6% of the shifts' mean size"}, "clean_face's_top_atoms'_binding_energies_in_r²SCAN_eV": ["N bonded to 5 Ta, 0.0 Å deep: 397.65", "Ta bonded to 5 N, 0.7 Å deep: 23.85", "N bonded to 5 Ta, 0.6 Å deep: 397.33"], "structure": {"about": "In Å, with z along the outward normal. The atoms with lines are numbered, and the rest of the species and the slab's nearest atoms follow.", "cell_ang": [[12.409, 0.0, 0.0], [0.0, 12.409, 0.0], [0.0, 0.0, 17.0]], "atoms": ["N1 0.00 0.00 0.00", "Ta2 0.09 -0.06 -1.71", "N 1.67 -1.62 -2.19", "N -1.44 -1.63 -2.31", "N -1.43 1.51 -2.38", "N 1.70 1.47 -2.28", "N 0.18 -0.17 -4.51", "Ta 0.24 3.11 -2.45", "Ta 3.25 -0.16 -2.46", "Ta -3.09 -0.16 -2.42", "Ta 0.24 -3.27 -2.47", "Ta -1.26 1.46 -4.51", "Ta 1.53 1.52 -4.51", "Ta -1.52 -1.54 -4.54"]}, "run_times": ["the ground state of a slab in VASP, in PBEsol and then RPBE and then r²SCAN (97 atoms): 2,594 s on 16 vCPUs (Intel Xeon).", "a core hole of a slab in VASP, in PBEsol and then RPBE and then r²SCAN, 2 runs (97 atoms): 1,930 to 2,032 s each on 16 vCPUs (AMD EPYC, Intel Xeon)."]}